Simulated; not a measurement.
{"formula": "Ba2MgAu6Si", "space_group": "R-3m", "property": "electric field gradients and quadrupole couplings", "method": {"name": "r²SCAN", "program": "dft", "known_error": "These runs use's own PAW data, which differ from the ground state's."}, "notes": ["The gradients are for atoms at rest. Vzz is the tensor's principal value of largest size. A coupling is the size of eQVzz/h, for the isotope's tabulated quadrupole moment Q (Stone, IAEA, INDC(NDS)-0833, 2021).", "Spin–orbit coupling is left out, which can move the gradients at and beside Au. In our tests it moved some heavy elements' by next to nothing, and Bi's in Bi₂Se₃ by over half."], "caution": "Some of these results are doubtful; see the notes after them.", "values": {"sites": {"Ba": {"Vzz_1e21_V_per_m2": -2.92, "asymmetry": 0.0, "isotope": "137Ba", "quadrupole_coupling_size_MHz": 16.7, "highest_NQR_line_MHz": 8.34}, "Mg": {"Vzz_1e21_V_per_m2": -2.61, "asymmetry": 0.0, "isotope": "25Mg", "quadrupole_coupling_size_MHz": 12.6, "highest_NQR_line_MHz": 3.77}, "Au": {"Vzz_1e21_V_per_m2": -20.8, "asymmetry": 0.4, "Vzz_axis": "towards a neighbouring Si", "isotope": "197Au", "quadrupole_coupling_size_MHz": 275, "highest_NQR_line_MHz": 141}, "Si": {"Vzz_1e21_V_per_m2": 1.81, "asymmetry": 0.0}}}, "structure": {"cell": {"a": 6.786, "c": 18.403}, "sites": [["Ba", "6c", 0, 0, 0.2861], ["Mg", "3a", 0, 0, 0], ["Au", "18h", 0.1405, 0.8595, 0.1141], ["Si", "3b", 0, 0, 0.5]], "relaxed_in": "r²SCAN", "starting_structure": "a calculated one from the Alexandria database"}, "ground_state": {"method": "r²SCAN", "program": "dft", "energy_above_hull_meV_per_atom": 85, "magnetic_order": "none"}, "notes_on_the_results": {"notes": ["By Löwdin's projections in the DFT code, Au's d orbitals hold 9.71 electrons, and dxy + dx²−y² − (dxz + dyz)/2 − dz² is +0.09, with z along the axis of Vzz. These counts move charge from anions to cations, so they compare only between sites with like neighbours, and to about 0.03 electron. A positive imbalance makes Vzz more positive, but uneven p orbitals, which aren't counted, often outweigh it.", "The gradient at Au is less sure than the known error says. Those of linear gold(I) were 11 to 38% too small, and those of square-planar gold(III) up to 1.9 mm/s off, most of all where the measured one is near zero.", "At Ba, Mg and Si, a coarser mesh of k-points may change the gradient by up to a quarter, or by 0.04 × 10²¹ V/m² where it is small."]}, "run_times": {"this_property": ["r²SCAN single point with electric field gradients (10 atoms, 12×12×12 k-mesh): 2.7 min on 4 vCPUs (Intel Xeon).", "r²SCAN single point with electric field gradients on a coarser k-mesh as a check (10 atoms, 800 k-points): 99 s on 4 vCPUs (Intel Xeon).", "r²SCAN single point (10 atoms, 432 k-points): 44 s on 4 vCPUs (Intel Xeon).", "Together these used 20 vCPU-minutes."]}}